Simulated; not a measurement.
{"material": "amorphous Tm₀.₇La₀.₃O₁.₂₉N₀.₁₄ on GaN", "family": "amorphous insulators on GaN and silicon carbide", "design": {"channel": "GaN", "host": "Tm", "guest": "La", "share": 0.3, "nitrogen": 0.1}, "what": "one cell of amorphous Tm₀.₇La₀.₃O₁.₂₉N₀.₁₄", "formula": "La12Tm28N6O51", "method": "Quenched from the melt with the learned potential PET-MAD, which also gave the vibrations, and relaxed with its cell in r²SCAN (our DFT code). The gap with vibrations is from one snapshot, so its difference from the gap at rest is noisy. A gap is at Γ. It passes over one filled level for every 20 anions, and up to as many empty ones that are spread over fewer than ten atoms. The optical permittivity is from r²SCAN in VASP.", "check_against_measurements": {"summary": "Barriers for holes were compared with 18 photoemission values from three groups, mostly of simple oxides on GaN. A change of insulator within one group's values was 0.63 eV off, against 1.03 eV for predicting no change, but among the metal oxides alone it was hardly better than predicting no change. Barriers for electrons failed the same check (1.6 eV off, no better than no change), and oxynitrides, the interface's own dipole and the other properties are unchecked.", "properties": {"barrier for holes": {"bar": "missed, with an error in a change of 0.63 eV, where 0.5 was allowed and predicting no change gives 1.03", "least_change_taken_as_resolved": "0.65 eV"}}, "failed": {"barrier for electrons": "an error in a change of 1.63 eV, against a bar of 0.50 and 1.60 for predicting no change"}}, "known_limit": "Against 12 measured cases on GaN and SiC, ten of this method's conduction edges were within about 0.8 eV, as often high as low. MgO's was about 3 eV too low, and that of an oxide of Al and Ti 1.5 eV too high. So a change in the barrier for electrons between insulators was no better than predicting none. Where our DFT code holds a lanthanide's 4f shell in the core, it uses pslibrary's PAW files with an added f projector. That projector was set by agreement with VASP, so a repeat in VASP isn't wholly independent.", "caveats": ["The learned potential treated Tm as Lu. DFT has Tm with its 4f shell in the core, so the edges leave out any 4f levels.", "By our own rule, a cell is partly crystallised if its cations' strongest Bragg peak is over half a perfect crystal's. Glassy ones have 0.15 to 0.4 of it, and some lie between.", "The hybrid's gaps of these glasses can miss those of real films by about 2 eV either way. Silica's is 9.9 eV against a measured 8.9 (Afanas'ev and Stesmans, 2000), and MgO's barriers on GaN are 2.3 eV for holes and 0.1 for electrons, against a measured 1.2 and 2.8 (Supardan and colleagues, 2019)."], "quench_ps": 13.8, "partly_crystallised": false, "density_g_cm3": 7.724, "optical_permittivity_zz": 4.007, "gap_ev": {"r2scan": 2.742, "hse06": 3.496, "dielectric_dependent_pbe0": 4.222, "dielectric_dependent_pbe0_with_vibrations": 4.2}, "cations": {"La": {"anions_around": 6.25, "median_bond_angstrom": 2.496}, "Tm": {"anions_around": 5.643, "median_bond_angstrom": 2.229}}, "largest_force_left_ev_angstrom": 0.415, "structure_from_learned_potential": {"lattice_angstrom": [[11.516, 0.0, 0.0], [0.0, 11.516, 0.0], [0.0, 0.0, 11.516]], "sites_fractional": [["La", 0.6268, 0.0514, 0.5802], ["O", 0.0369, 0.3496, 0.8318], ["La", 0.1412, 0.5106, 0.0213], ["O", 0.588, 0.1505, 0.9762], ["O", 0.6636, 0.9271, 0.3729], ["O", 0.4026, 0.6541, 0.9299], ["La", 0.6917, 0.8184, 0.1642], ["La", 0.3672, 0.8697, 0.2898], ["Tm", 0.0261, 0.5214, 0.75], ["Tm", 0.938, 0.2911, 0.9778], ["Tm", 0.4703, 0.5722, 0.0882], ["Tm", 0.3544, 0.0063, 0.7511], ["Tm", 0.0023, 0.7416, 0.1716], ["O", 0.4794, 0.3853, 0.088], ["O", 0.1388, 0.5075, 0.4262], ["O", 0.927, 0.8934, 0.2588], ["Tm", 0.2907, 0.418, 0.4946], ["O", 0.8564, 0.4865, 0.6512], ["La", 0.631, 0.5196, 0.6592], ["O", 0.1657, 0.6301, 0.8228], ["O", 0.8476, 0.7242, 0.062], ["N", 0.5736, 0.6988, 0.5884], ["O", 0.0754, 0.029, 0.1356], ["O", 0.4304, 0.4596, 0.6351], ["Tm", 0.6458, 0.0745, 0.2634], ["N", 0.0804, 0.3215, 0.1009], ["Tm", 0.1866, 0.1694, 0.1724], ["Tm", 0.4156, 0.8091, 0.5592], ["O", 0.3007, 0.5582, 0.1544], ["Tm", 0.9477, 0.18, 0.4546], ["O", 0.8616, 0.144, 0.8727], ["N", 0.9919, 0.2173, 0.6331], ["O", 0.8056, 0.2586, 0.1183], ["O", 0.6752, 0.4977, 0.0974], ["O", 0.0487, 0.5684, 0.2221], ["Tm", 0.4646, 0.0305, 0.0334], ["O", 0.1049, 0.7406, 0.0252], ["O", 0.6371, 0.255, 0.6274], ["N", 0.8086, 0.9699, 0.6098], ["Tm", 0.2434, 0.7855, 0.9065], ["Tm", 0.3883, 0.2931, 0.9498], ["O", 0.9586, 0.5671, 0.9183], ["Tm", 0.8441, 0.9183, 0.4264], ["O", 0.7914, 0.3895, 0.9033], ["La", 0.8254, 0.2938, 0.7176], ["O", 0.3476, 0.1889, 0.801], ["O", 0.9702, 0.702, 0.7032], ["La", 0.7805, 0.7775, 0.666], ["O", 0.0489, 0.1759, 0.3083], ["O", 0.866, 0.7423, 0.4754], ["Tm", 0.2723, 0.0747, 0.5004], ["O", 0.0987, 0.8768, 0.821], ["O", 0.7535, 0.0116, 0.117], ["O", 0.8109, 0.1133, 0.3478], ["O", 0.3564, 0.1767, 0.095], ["O", 0.6818, 0.638, 0.8241], ["O", 0.7037, 0.518, 0.4277], ["Tm", 0.7195, 0.0146, 0.9182], ["O", 0.358, 0.9303, 0.9263], ["O", 0.2466, 0.3127, 0.3166], ["O", 0.5069, 0.9714, 0.1969], ["N", 0.3275, 0.7936, 0.7181], ["Tm", 0.6485, 0.3254, 0.9993], ["O", 0.5796, 0.9807, 0.7742], ["Tm", 0.2248, 0.62, 0.3061], ["Tm", 0.54, 0.6119, 0.3965], ["Tm", 0.4175, 0.319, 0.2482], ["O", 0.3707, 0.6991, 0.4094], ["La", 0.5308, 0.7854, 0.8348], ["Tm", 0.1606, 0.2641, 0.7111], ["O", 0.6015, 0.8792, 0.9955], ["La", 0.1374, 0.8161, 0.6322], ["O", 0.5325, 0.3611, 0.8447], ["La", 0.7299, 0.375, 0.2784], ["O", 0.1704, 0.7909, 0.2601], ["La", 0.9108, 0.552, 0.4701], ["Tm", 0.9077, 0.0937, 0.1816], ["O", 0.0152, 0.9979, 0.4763], ["Tm", 0.9717, 0.7593, 0.8923], ["N", 0.4295, 0.0028, 0.5678], ["O", 0.5371, 0.6891, 0.2233], ["O", 0.4359, 0.4609, 0.3688], ["O", 0.3041, 0.2515, 0.5693], ["O", 0.1875, 0.4487, 0.6626], ["O", 0.24, 0.8844, 0.4719], ["Tm", 0.4642, 0.2831, 0.6853], ["O", 0.2671, 0.0469, 0.3078], ["O", 0.9083, 0.3634, 0.3779], ["O", 0.1897, 0.0464, 0.6706], ["Tm", 0.3191, 0.5456, 0.7724], ["Tm", 0.1015, 0.9566, 0.3177], ["La", 0.9693, 0.028, 0.7294], ["O", 0.5775, 0.2411, 0.2962], ["Tm", 0.7815, 0.5705, 0.9642], ["O", 0.2809, 0.4241, 0.8997], ["O", 0.8388, 0.8827, 0.8453], ["Tm", 0.0717, 0.3788, 0.2837]]}, "structure_after_r2scan": {"lattice_angstrom": [[11.356, 0.189, -0.417], [0.189, 11.298, -0.316], [-0.417, -0.316, 12.254]], "sites_fractional": [["La", 0.6325, 0.0094, 0.6031], ["O", 0.9997, 0.3188, 0.7941], ["La", 0.1757, 0.5128, 0.0225], ["O", 0.5706, 0.1437, 0.9582], ["O", 0.7102, 0.9696, 0.4158], ["O", 0.4081, 0.6823, 0.9771], ["La", 0.7086, 0.8125, 0.1604], ["La", 0.3851, 0.8593, 0.2839], ["Tm", 0.9824, 0.5244, 0.785], ["Tm", 0.9451, 0.3254, 0.9597], ["Tm", 0.5016, 0.5846, 0.0947], ["Tm", 0.2817, 0.0089, 0.7707], ["Tm", 0.0257, 0.7238, 0.1751], ["O", 0.535, 0.3897, 0.0678], ["O", 0.1722, 0.4855, 0.4092], ["O", 0.9322, 0.8443, 0.2865], ["Tm", 0.3135, 0.3758, 0.4582], ["O", 0.8177, 0.5166, 0.6595], ["La", 0.586, 0.5153, 0.6913], ["O", 0.1411, 0.6239, 0.8387], ["O", 0.8736, 0.7546, 0.055], ["N", 0.573, 0.6874, 0.5869], ["O", 0.0812, 0.0051, 0.1277], ["O", 0.395, 0.4284, 0.6274], ["Tm", 0.6586, 0.0818, 0.2804], ["N", 0.0984, 0.3067, 0.0789], ["Tm", 0.1962, 0.1605, 0.151], ["Tm", 0.3882, 0.7897, 0.5832], ["O", 0.3413, 0.519, 0.1635], ["Tm", 0.9489, 0.1965, 0.4063], ["O", 0.7832, 0.1796, 0.8393], ["N", 0.942, 0.2935, 0.5643], ["O", 0.8159, 0.2733, 0.0704], ["O", 0.689, 0.6033, 0.084], ["O", 0.0954, 0.5556, 0.2052], ["Tm", 0.4723, 0.0278, 0.0426], ["O", 0.1269, 0.7454, 0.0354], ["O", 0.6087, 0.2101, 0.6164], ["N", 0.8511, 0.9468, 0.6356], ["Tm", 0.2523, 0.7703, 0.9141], ["Tm", 0.4025, 0.2899, 0.9372], ["O", 0.9712, 0.5103, 0.9624], ["Tm", 0.8873, 0.8958, 0.4611], ["O", 0.7768, 0.4253, 0.869], ["La", 0.7943, 0.3032, 0.6881], ["O", 0.337, 0.1805, 0.8052], ["O", 0.9025, 0.705, 0.8231], ["La", 0.7687, 0.7478, 0.6752], ["O", 0.0581, 0.1733, 0.2736], ["O", 0.9248, 0.7194, 0.5344], ["Tm", 0.2284, 0.0408, 0.5229], ["O", 0.1124, 0.8929, 0.821], ["O", 0.7491, 0.0163, 0.1304], ["O", 0.8155, 0.1767, 0.2833], ["O", 0.3668, 0.1912, 0.0858], ["O", 0.653, 0.6454, 0.8254], ["O", 0.7223, 0.5171, 0.3889], ["Tm", 0.7169, 0.0189, 0.9275], ["O", 0.355, 0.9361, 0.9245], ["O", 0.2699, 0.2919, 0.2872], ["O", 0.5182, 0.9726, 0.2044], ["N", 0.3243, 0.7208, 0.7333], ["Tm", 0.6667, 0.3067, 0.9426], ["O", 0.6615, 0.917, 0.7792], ["Tm", 0.2627, 0.6005, 0.3097], ["Tm", 0.5555, 0.6138, 0.4055], ["Tm", 0.4254, 0.3412, 0.2124], ["O", 0.3821, 0.7182, 0.4136], ["La", 0.5159, 0.7958, 0.8423], ["Tm", 0.1085, 0.2872, 0.6576], ["O", 0.6052, 0.8858, 0.9987], ["La", 0.0975, 0.7603, 0.6603], ["O", 0.5254, 0.3444, 0.8161], ["La", 0.7384, 0.3752, 0.2427], ["O", 0.1888, 0.7816, 0.2652], ["La", 0.9169, 0.5057, 0.4907], ["Tm", 0.9076, 0.1122, 0.1347], ["O", 0.0259, 0.0233, 0.4473], ["Tm", 0.9839, 0.8323, 0.9418], ["N", 0.4053, 0.992, 0.6294], ["O", 0.5414, 0.7014, 0.2449], ["O", 0.4337, 0.4714, 0.3682], ["O", 0.2663, 0.2327, 0.5564], ["O", 0.1099, 0.4873, 0.6564], ["O", 0.2016, 0.8541, 0.5531], ["Tm", 0.4343, 0.2393, 0.6766], ["O", 0.2689, 0.0107, 0.3531], ["O", 0.9284, 0.3807, 0.3345], ["O", 0.1333, 0.0925, 0.6788], ["Tm", 0.2769, 0.53, 0.7461], ["Tm", 0.0956, 0.9576, 0.2943], ["La", 0.9584, 0.0549, 0.7645], ["O", 0.582, 0.2563, 0.2774], ["Tm", 0.7926, 0.6045, 0.9484], ["O", 0.2894, 0.4292, 0.8877], ["O", 0.9067, 0.0047, 0.9485], ["Tm", 0.0898, 0.3774, 0.2593]]}, "run_times": ["r²SCAN and HSE06 on the channel's crystal in our DFT code (4 atoms): 11 s on 16 vCPUs (Intel Xeon).", "melt, quench and vibrations of the glass with PET-MAD, 6 runs (97 atoms): 993 to 2,987 s each on 4 vCPUs (AMD EPYC, Intel Xeon).", "r²SCAN relaxation of the glass in our DFT code, 6 runs (97 atoms): 182 to 923 s each on 16 vCPUs (AMD EPYC, Intel Xeon).", "levels of the glass in our DFT code, once with HSE06 and twice with dielectric-dependent PBE0, 6 runs (97 atoms): 268 to 730 s each on 16 vCPUs (AMD EPYC, Intel Xeon).", "melt and quench of the insulator on the channel with PET-MAD, 10 runs (281 atoms): 1,071 to 1,629 s each on 16 vCPUs (AMD EPYC).", "r²SCAN relaxation of the stack in our DFT code, 10 runs (371 atoms): 504 to 968 s each on 16 vCPUs (AMD EPYC, Intel Xeon)."]}